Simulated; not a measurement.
{"molecule": "GaH3(py)", "what": "The cross section and rate for the ionisation of trihydrido(pyridine)gallium by electrons, with its polarisability, in the gas", "formula": "C5H8GaN", "ligands": {"py": "pyridine"}, "about": "Each species is calculated as one molecule in vacuum, in its lowest form found. Molecules are chosen to fill series, and some have never been made.", "series": ["The ions of MH3(py), in the gas", "The ions of Ga(py)X3, in the gas", "The ions of GaH3L (L neutral), in the gas"], "method": {"structure": "The lowest form found of the neutral, a singlet, from starts that the learned potential OrbMol-v2 proposed. It was relaxed in ωB97X-D3(BJ), in PySCF.", "cross_section": "The binary-encounter-Bethe (BEB) model of Kim and Rudd (Phys. Rev. A 50, 3954), a formula with no fitted constant, on the binding and kinetic energies of Hartree–Fock orbitals from PySCF 2.15.1. Those are in def2-TZVP. The level with the largest share (97%) of the orbital that ωB97X-D3(BJ)'s ion lacks is moved to ωB97M-V's vertical ionisation energy, as is any that lies above that, and the others keep Hartree–Fock's energies, which are often too deep. The rates depend strongly on those levels, so they're rougher than the peak. It's the total over all the ions that a collision gives, but leaves out excitation followed by autoionisation. Orbitals of like energies are listed together. Atoms beyond Ne have that basis uncontracted, and SBKJC core potentials, after Huo and Kim (Chem. Phys. Lett. 319, 576). Ionisation from those cores is left out.", "on_G₀W₀'s_levels": "The same sum, on ωB97X-D3(BJ)'s orbitals in that basis, with their binding energies from PySCF's G₀W₀ (density-fitted, by analytic continuation), and with no level moved. Each estimates a band of the photoelectron spectrum, without spin–orbit coupling, though beyond about 20 eV a real band often breaks up into satellites. Levels that DFT puts deeper than 40 eV only keep DFT's energies, and are marked so. A level's make-up is Löwdin's, in the free atoms' orbitals.", "dipole_and_polarisability": "ωB97M-V without its VV10 term, in PySCF, with all electrons in x2c-TZVPPall and diffuse functions. The polarisability is the electronic part alone, from the dipole in small static fields."}, "checks_against_measurements": ["On 13 measured peak cross sections of main-group molecules (etchants, CO2 and halides of Si, Ga, Ge and Sn), BEB on Hartree–Fock's levels is off by a mean of 1.54 Å² (20.6%), and it misses the limits that were set beforehand (20% in values, 50% in their differences, and 85% of those with the right sign). Its mean signed error is -9.8%, and its largest is 3.71 Å². Its differences between related molecules are 38% off, and 10 of the 11 that are clearly not zero have the right sign. On those 13, BEB on G₀W₀'s levels is off by 22.7%, and misses the limits too. On 7 more (alcohols, oxides of nitrogen and C2H2), which are too few to judge, the two are off by 12.5% and 20.6%, or 16.1% and 19.5% with a rough value for SiMe4.", "The rates, and the cross sections away from the peak, aren't checked.", "On 240 measured photoelectron bands up to 20 eV, of 50 small closed-shell molecules with no metal (matched in order), G₀W₀ is off by a mean of 0.24 eV (1.6%) and at most 1.0 eV, which passes the limit of 3% that was set beforehand. On 58 measured first bands of closed shells, many with heavy atoms, G₀W₀ is off by a mean of 0.15 eV (1.3%) and at most 0.5 eV, which passes the limit of 3% that was set beforehand. Radicals' aren't checked.", "On 16 measured polarisabilities (of hydrides, halides, three metallocenes and OsO4), ωB97M-V is off by a mean of 0.31 Å³ (3.6%), which passes the limit of 6% that was set beforehand, as do its trends. It had no case like this one, so this counts as unchecked."], "vertical_ionisation_energy_eV": {"ωB97M-V": 9.52, "PBE0-D3(BJ)": 9.26, "r²SCAN-D4": 9.13, "B2GP-PLYP-D3(BJ)": 9.41, "CCSD(T)": 9.57}, "Hartree–Fock_orbitals_[binding_eV,kinetic_eV,electrons]": [[10.1, 22.6, 2, "moved to the ionisation energy"], [10.4, 20.7, 2], [10.4, 28.4, 2], [11.8, 30.2, 2], [12.6, 42.7, 2], [15.1, 28.5, 2], [15.1, 38.0, 2], [16.1, 29.4, 2], [17.4, 33.1, 4], [18.6, 35.2, 2], [19.1, 42.4, 2], [20.8, 27.7, 2], [24.4, 42.8, 4], [29.2, 46.1, 2], [30.3, 240.8, 2], [30.3, 350.1, 8], [30.8, 151.4, 2], [35.7, 50.3, 2], [121.5, 166.8, 6], [177.5, 88.6, 2], [307.4, 435.9, 10], [425.2, 601.9, 2]], "BEB_cross_section_Å²": {"10 eV": 0.0852, "12 eV": 0.929, "15 eV": 2.67, "20 eV": 5.78, "30 eV": 10.5, "50 eV": 14.6, "70 eV": 15.5, "100 eV": 15.2, "200 eV": 12.2, "500 eV": 7.4, "1000 eV": 4.59}, "its_peak": {"eV": 75, "Å²": 15.6}, "BEB_rate_coefficient_for_Maxwellian_electrons_m³_per_s": {"kT = 2 eV": {"value": 4.6e-16, "with_the_methods'_highest_and_lowest_ionisation_energies": [4.6e-16, 5.2e-16]}, "kT = 3 eV": {"value": 3.5e-15, "with_the_methods'_highest_and_lowest_ionisation_energies": [3.5e-15, 3.8e-15]}, "kT = 5 eV": {"value": 2.2e-14, "with_the_methods'_highest_and_lowest_ionisation_energies": [2.2e-14, 2.3e-14]}, "kT = 10 eV": {"value": 1.1e-13, "with_the_methods'_highest_and_lowest_ionisation_energies": [1.1e-13, 1.1e-13]}}, "on_G₀W₀'s_levels": {"G₀W₀_levels_[binding_eV,kinetic_eV,electrons,make-up]": [[9.7, 23.9, 2, "60% H 1s, 32% Ga 4p"], [9.9, 22.8, 2, "62% H 1s, 34% Ga 4p"], [10.6, 30.9, 2, "98% C 2p"], [11.4, 48.2, 2, "40% N 2p, 23% H 1s"], [11.6, 33.4, 2, "68% C 2p, 26% N 2p"], [14.0, 30.0, 2, "38% C 2p, 36% H 1s"], [14.0, 39.1, 2, "61% C 2p, 29% H 1s"], [14.8, 30.9, 2, "61% C 2p, 33% N 2p"], [15.8, 32.8, 4, "52% C 2p, 24% H 1s"], [17.1, 36.0, 2, "41% C 2p, 38% H 1s"], [17.2, 42.9, 2, "75% C 2p"], [18.8, 28.3, 2, "50% C 2p, 24% H 1s"], [21.5, 45.5, 4, "42% C 2p, 29% C 2s"], [24.5, 349.8, 10, "99% Ga 3d"], [25.2, 45.7, 2, "59% C 2s"], [26.2, 46.6, 2, "55% C 2s, 26% C 2p"], [30.2, 50.4, 2, "38% N 2s, 33% C 2s"], [103.7, 165.7, 6, "100% Ga 3p", "DFT's"], [154.5, 87.9, 2, "99% Ga 3s", "DFT's"], [281.3, 435.4, 10, "99% C 1s", "DFT's"], [393.9, 601.3, 2, "100% N 1s", "DFT's"]], "BEB_cross_section_Å²": {"10 eV": 0.066, "12 eV": 0.997, "15 eV": 2.9, "20 eV": 6.52, "30 eV": 11.9, "50 eV": 16.3, "70 eV": 17.3, "100 eV": 16.8, "200 eV": 13.6, "500 eV": 8.2, "1000 eV": 5.08}, "its_peak": {"eV": 74, "Å²": 17.3}, "BEB_rate_coefficient_for_Maxwellian_electrons_m³_per_s": {"kT = 2 eV": 5e-16, "kT = 3 eV": 3.9e-15, "kT = 5 eV": 2.4e-14, "kT = 10 eV": 1.2e-13}, "agreement": "Its first level, at 9.69 eV, is 2% above ωB97M-V's vertical ionisation energy without its spin–orbit shift. Its peak is 11% above that on Hartree–Fock's levels, and its rate at kT = 3 eV is 10% above theirs."}, "in_ωB97M-V": {"dipole_moment_D": 6.66, "mean_polarisability_Å³": 14.7}, "atoms_in_ωB97X-D3(BJ)_Å": "Ga 0.000 0.000 0.000; H -0.212 -0.395 -1.519; H 1.383 0.650 0.412; H -0.734 -0.865 1.103; C -1.368 2.401 1.185; C -2.155 3.543 1.277; C -2.814 3.994 0.132; C -2.660 3.286 -1.059; C -1.853 2.152 -1.061; N -1.226 1.727 0.039; H -0.828 1.999 2.046; H -2.246 4.067 2.231; H -3.441 4.889 0.169; H -3.157 3.603 -1.978; H -1.692 1.552 -1.961", "run_times": ["ωB97X-D3(BJ) relaxations of a neutral species, with its vibrations, and its single points in four functionals and with spin–orbit coupling, and its ions at that structure, its Hartree–Fock orbitals and its dipole in small fields, in PySCF (15 atoms): 546 s on 8 vCPUs (AMD EPYC).", "ωB97X-D3(BJ) single points of a neutral and its cation, with the neutral's Hartree–Fock orbitals and G0W0 levels, in PySCF (15 atoms): 128 s on 8 vCPUs (AMD EPYC)."]}